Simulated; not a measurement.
{"formula": "Co2TiAl", "space_group": "Fm-3m", "property": "relaxed structure and ground state", "method": {"name": "PBE", "program": "VASP 6.6.1", "in_general": "The crystal is relaxed with density functional theory in VASP, a plane-wave PAW code, using PBE, a GGA functional, with spin. DFT starts from a learned potential's guess (PET-MAD or PET-OMat) where that lies near the starting structure, and from the starting structure too where the guess goes far. A few collinear magnetic orders are tried wherever a moment survives, and the relaxation keeps the starting symmetry unless such an order lowers it. All this is at 0 K, for perfectly ordered crystals, without zero-point energy, spin–orbit coupling, a Hubbard U or long-range dispersion forces. VASP gives the energies, forces and stresses, and our own optimiser moves the atoms and the cell, with the stress corrected for the finite cutoff."}, "structure": {"cell": {"a": 5.832}, "sites": [["Co", "8c", 0.25, 0.25, 0.25], ["Ti", "4a", 0, 0, 0], ["Al", "4b", 0.5, 0.5, 0.5]], "relaxed_in": "PBE", "starting_structure": "a calculated one from the Materials Project", "before_relaxation": {"space_group": "Fm-3m", "cell": {"a": 5.799}, "sites": [["Co", "8c", 0.25, 0.25, 0.25], ["Ti", "4a", 0, 0, 0], ["Al", "4b", 0.5, 0.5, 0.5]]}}, "values": {"volume_Å3_per_atom": 12.4, "density_g_per_cm3": 6.45, "formation_energy_eV_per_atom": -0.621, "band_gap_eV": 0.0, "magnetic_order": "ferromagnetic", "net_spin_moment_μB_per_formula_unit": 1.0, "largest_atomic_spin_moment_μB": 0.63}, "notes_on_the_results": {"notes": ["Relaxed Co₂TiAl: space group Fm-3m, 4 atoms in the primitive cell, 12.40 Å³ per atom, 6.45 g/cm³", "Neighbours: Co has 4 Al at 2.53 Å, 4 Ti at 2.53 Å and 6 Co at 2.92 Å. Ti has 8 Co at 2.53 Å and 6 Al at 2.92 Å. Al has 8 Co at 2.53 Å and 6 Ti at 2.92 Å.", "Formation energy: −0.621 eV per atom, from ferromagnetic hcp Co (space group P6_3/mmc), hcp Ti (space group P6_3/mmc) and fcc Al (space group Fm-3m).", "Magnetism: ferromagnetic, with a net moment of 1.00 μB per formula unit (μ₀M = 0.235 T). The moments within atomic spheres, whose radii are about 0.4 of each atom's shortest bond and so grow with it, are Co 0.63, Ti −0.12 μB.", "This is the lowest state found from eight collinear starts. On the structure relaxed from parallel spins, rougher runs with fewer k-points give the states these energies in meV per Co, by the share of Co–Co pairs that are opposed: parallel, 0; 1/3 at 2.92 Å, +14.2; 1/6 at 2.92 Å, +16.7; 2/3 at 2.92 Å (0.3 μB on Co), +34. With each relaxed and with the full k-points, the best other state lies 11.0 meV per Co higher. The list leaves out the state without moments, which lies at +40.", "Band gap (PBE): none, so it is a metal. The density of states at the Fermi level, averaged over about 0.1 eV, is 0.35 per eV per atom. Its spin polarisation is 99%, in favour of the majority spin. It is a half-metal: the minority spin has a gap of 0.42 eV, with the Fermi level 0.27 eV above the gap's lower edge."]}, "run_times": {"this_calculation": ["VASP, PBE single point, 9 runs: from 11 s (4 atoms, 8×8×8 k-mesh, light settings) to 3.6 min (8 atoms, 1,372 k-points, spin-polarised) on 16 vCPUs, summing to 8.6 min.", "VASP, PBE single point (16 atoms, 128 k-points, spin-polarised, light settings): 2.3 min on 32 vCPUs (Intel Xeon).", "The learned potential PET-OMat, finite-difference Hessian to precondition DFT's relaxation, 4 runs: from 8 s (8 atoms) to 13 s (4 atoms) on 4 vCPUs (Intel Xeon), summing to 39 s.", "VASP, PBE relaxation, 5 runs (spin-polarised): from 43 s (4 atoms, 432 k-points, 2 steps) to 6.0 min (8 atoms, 1,372 k-points, 2 steps) on 16 vCPUs, summing to 11 min.", "VASP, PBE single point with band energies (4 atoms, 14×14×14 k-mesh, bands at 107 k-points, spin-polarised): 55 s on 16 vCPUs (AMD EPYC).", "Together these used 6.7 vCPU-hours."]}}